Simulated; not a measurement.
{"formula": "SnO2", "space_group": "P4_2/mnm", "property": "sound speeds, the Debye temperature, and rough estimates of the thermal conductivity", "method": {"name": "Christoffel's equation for sound, starting from the crystal as relaxed in PBE", "program": "dft", "run_in": "PBE", "by_quantity": ["Debye temperature, longitudinal speed of sound, transverse speed of sound: PBE, from the elastic constants"], "in_general": "The elastic constants, from strained cells in the ground state's own method, give the speeds and the Debye temperature. Cahill's model gives the conductivity of a glass, and Slack's formula a rough one for the crystal, with no scattering calculated and the anharmonicity guessed from Poisson's ratio. In our test on 51 measured crystals, with r²SCAN's elastic constants, Slack's was typically off by a factor of 2.6, either way. The ground state's own program gives the stresses. Our own scripts fit the elastic constants to them, and apply the published formulas."}, "values": {"longitudinal_sound_speed_of_a_polycrystal_in_km/s": 6.55, "shear_sound_speed_of_a_polycrystal_in_km/s": 3.57, "Debye_mean_of_the_sound_speeds_in_km/s": 3.88, "highest_sound_speed_in_any_direction_in_km/s": 7.54, "lowest_sound_speed_in_any_direction_in_km/s": 2.29, "acoustic_impedance_of_a_polycrystal_in_MRayl": 43.5, "Debye_temperature_from_the_elastic_constants_in_K": 496, "least_lattice_thermal_conductivity_at_300_K_by_Cahill's_model_in_W/(m_K)": 1.17, "lattice_thermal_conductivity_at_300_K_by_Slack's_formula_in_W/(m_K)": 15.5}, "structure": {"cell": {"a": 4.828, "c": 3.238}, "sites": [["Sn", "2a", 0, 0, 0], ["O", "4f", 0.3066, 0.3066, 0]], "relaxed_in": "PBE", "starting_structure": "a measured one from the Crystallography Open Database"}, "notes_on_the_results": {"notes": ["Sound, from the elastic constants by the DFT code's PBE: in a polycrystal 6.55 km/s lengthwise and 3.57 in shear, from a bulk modulus of 172 GPa, a shear modulus of 84.5 GPa and a density of 6.63 g/cm³. Its acoustic impedance is 43.5 MRayl.", "The three waves' speeds in km/s are 5.62, 5.18 and 3.57 along a; 7.54, 3.57 and 3.57 along c. Over all directions they range from 2.29 to 7.54.", "Debye temperature: 496 K, from a mean speed of 3.88 km/s, which is over the single crystal's directions and weights the slowest waves most.", "Cahill's model gives 1.17 W/(m K) at 300 K for the conductivity that its lattice would have as a glass, which is roughly the least that it could have.", "Slack's formula gives 15 W/(m K) at 300 K, for 6 atoms in the primitive cell and a Grüneisen parameter of 1.71, which is only guessed from Poisson's ratio, 0.29. No scattering of phonons was calculated."]}, "run_times": {"this_calculation": ["PBE relaxation in a fixed cell for the elastic constants, 2 runs (6 atoms, 648 k-points, 4 steps): 23 to 24 s each on 16 vCPUs (Intel Xeon).", "PBE relaxation in a fixed cell for the elastic constants, 2 runs (6 atoms, 648 k-points, 3 steps): 15 s each on 4 vCPUs (Intel Xeon).", "Together these used 15 vCPU-minutes."]}}